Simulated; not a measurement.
{"formula": "Y12MgCo6", "space_group": "Im-3", "property": "magnetic ground state among collinear orders", "method": {"name": "r²SCAN", "program": "dft", "known_error": "On metals of V to Ni other than oxides and halides in our tests, it told rightly whether a magnet has a net moment or is an antiferromagnet in 82 of 96, made strong magnets' net moments 14% too large on average, and gave moments to 13 of 22 that have no magnetic order. Its competing phases and elements may have used any of our builds. Put on one zero, their energies agreed within 0.13 meV per atom in nine of ten, but about one magnetic run in fifty ended in another state."}, "notes": ["The moments are spins alone, and a site's is that within a sphere whose radius is about 0.4 of its atom's shortest bond.", "The polarisation is averaged over about 0.1 eV, and is negative since it favours the spin of the negative moments.", "Moments that are too large can reverse the polarisation's sign, as they do in iron.", "r²SCAN puts the magnetic metals Cr, Fe and Co too low in energy beside many of their compounds, so one that has been made can seem unstable, most of all where that element is among its competing phases.", "r²SCAN can give a metal moments that are too large, or that the real one lacks, and can choose the wrong order."], "caution": "Some of these results are doubtful; see the notes after them.", "values": {"magnetic_order": "ferrimagnetic", "kind_of_order_is_decided_in_this_method": true, "net_moment_μB_per_formula_unit": 0.0, "site_moments_μB": {"Y": -0.14, "Mg": -0.17, "Co": 1.02}, "spin_polarisation_at_fermi_level_percent": -7, "list_of_orders": [{"order": "parallel spins on Co", "energy_meV_per_magnetic_atom": 0}, {"order": "spins opposed in 1/3 of the Co–Co pairs at 3.97 Å", "energy_meV_per_magnetic_atom": 12.5}, {"order": "spins opposed in 2/3 of the Co–Co pairs at 3.97 Å", "energy_meV_per_magnetic_atom": 21}, {"order": "spins opposed in all of the Co–Co pairs at 3.97 Å", "energy_meV_per_magnetic_atom": 23}]}, "structure": {"cell": {"a": 9.804}, "sites": [["Y", "24g", 0, 0.1916, 0.3053], ["Mg", "2a", 0, 0, 0], ["Co", "12e", 0.1108, 0, 0.5]], "relaxed_in": "r²SCAN", "starting_structure": "a calculated one from the Alexandria database"}, "ground_state": {"method": "r²SCAN", "program": "dft", "energy_above_hull_meV_per_atom": 26}, "notes_on_the_results": {"notes": ["By their coarse meshes of k-points, the list's energies can be several meV off.", "The sites' moments are cancelled by an opposed spin that is spread over the other atoms and between them.", "This is the lowest state found from seven collinear starts. The list's distances and energies, per Co, are from rougher runs with fewer k-points, on the structure relaxed from parallel spins. With the two compared states relaxed and with the full k-points, the best other state whose large spins aren't parallel lies 10.9 meV per Co higher. The list leaves out the state without moments, which lies at +48."]}}